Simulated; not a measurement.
{"formula": "Hf3NbMn4", "space_group": "Pmmm", "property": "electric field gradients and quadrupole couplings", "method": {"name": "r²SCAN", "program": "dft", "known_error": "In our tests on 74 crystals, none a known magnet or with a U, 83 quadrupole couplings lay typically 10% from the measured ones, but small ones can be far off, and in four salts with nearly degenerate d orbitals Fe's Mössbauer splittings were mostly 1.6 to 3 times too large."}, "notes": ["The gradients are for atoms at rest. Vzz is the tensor's principal value of largest size. A coupling is the size of eQVzz/h, for the isotope's tabulated quadrupole moment Q (Stone, IAEA, INDC(NDS)-0833, 2021). A site's number counts its element's sites in the structure's order.", "Spin–orbit coupling is left out, which can move the gradients at and beside Hf. In our tests it moved some heavy elements' by next to nothing, and Bi's in Bi₂Se₃ by over half.", "The gradients are those of the magnetic state, whose order, uneven filling of the orbitals or slight distortion can give a site a gradient or an asymmetry that the structure's symmetry forbids. Where it makes a site's atoms differ, the largest is given. An NQR line leaves out the hyperfine field of that order, which would split it.", "The remaining notes are on the crystal's structure and ground state.", "r²SCAN can give a metal moments that are too large, or that the real one lacks, and can choose the wrong order.", "r²SCAN's large moments on Mn made several metals' volumes over 5% too large in our tests."], "caution": "Some of these results are doubtful; see the notes after them.", "values": {"sites": {"Hf1": {"Vzz_1e21_V_per_m2": -10.5, "asymmetry": 0.45, "isotope": "177Hf", "quadrupole_coupling_size_MHz": 856, "highest_NQR_line_MHz": 180}, "Hf2": {"Vzz_1e21_V_per_m2": 6.06, "asymmetry": 0.16, "isotope": "177Hf", "quadrupole_coupling_size_MHz": 494, "highest_NQR_line_MHz": 106}, "Nb": {"Vzz_1e21_V_per_m2": -2.65, "asymmetry": 0.92, "Vzz_axis": "along a", "isotope": "93Nb", "quadrupole_coupling_size_MHz": 20.5, "highest_NQR_line_MHz": 3.17}, "Mn1": {"Vzz_1e21_V_per_m2": -3.25, "asymmetry": 0.51, "isotope": "55Mn", "quadrupole_coupling_size_MHz": 26.0, "highest_NQR_line_MHz": 7.44}, "Mn2": {"Vzz_1e21_V_per_m2": -1.68, "asymmetry": 0.95, "isotope": "55Mn", "quadrupole_coupling_size_MHz": 13.4, "highest_NQR_line_MHz": 3.58}, "Mn3": {"Vzz_1e21_V_per_m2": -1.12, "asymmetry": 0.44, "isotope": "55Mn", "quadrupole_coupling_size_MHz": 8.97, "highest_NQR_line_MHz": 2.6}}}, "structure": {"cell": {"a": 3.214, "b": 4.564, "c": 9.069}, "sites": [["Hf", "1a", 0, 0, 0], ["Hf", "2r", 0, 0.5, 0.2359], ["Nb", "1c", 0, 0, 0.5], ["Mn", "1f", 0.5, 0.5, 0], ["Mn", "1h", 0.5, 0.5, 0.5], ["Mn", "2s", 0.5, 0, 0.2721]], "relaxed_in": "r²SCAN", "starting_structure": "a calculated one from the Alexandria database"}, "ground_state": {"method": "r²SCAN", "program": "dft", "energy_above_hull_meV_per_atom": 158, "magnetic_order": "ferrimagnetic", "kind_of_order_is_decided_in_this_method": false}, "notes_on_the_results": {"notes": ["By Löwdin's projections, Nb's d orbitals hold 4.48 electrons, and dxy + dx²−y² − (dxz + dyz)/2 − dz² is −0.02, with z along the axis of Vzz. These counts move charge from anions to cations, so they compare only between sites with like neighbours, and to about 0.03 electron. A positive imbalance makes Vzz more positive, but uneven p orbitals, which aren't counted, often outweigh it.", "At Hf1, Hf2, Mn1, Mn2 and Mn3, a coarser mesh of k-points may change the gradient by up to a quarter, or by 0.04 × 10²¹ V/m² where it is small.", "Where the asymmetry is near 1, Vzz's sign and axis say little.", "The remaining notes are on the crystal's structure and ground state.", "The magnetic order is undecided, since the lowest states are too close to rank with confidence."]}, "run_times": {"this_property": ["r²SCAN single point with electric field gradients, 2 runs (8 atoms, spin-polarised): 3.4 min (1,400 k-points) and 6.6 min (2,964 k-points) on 16 vCPUs (Intel Xeon).", "r²SCAN single point (8 atoms, 640 k-points, spin-polarised): 1.8 min on 16 vCPUs (Intel Xeon).", "Together these used 3.2 vCPU-hours."]}}